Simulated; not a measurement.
{"series": "Al(C2H5)I2*, on the clean faces of conductors", "what_changes": "the face", "about": "These values are gathered from the members' own records, and the series may have further members that aren't given here. A pair of members is compared in the methods that have both. The methods disagree on it if two put it in opposite orders, each by more than any stated margin, and it's otherwise too close to tell if one is within that margin. Signs are counted likewise. A percentage is null where the mean size is within the margin. Agreement between methods doesn't show that they're right.", "quantities": [{"quantity": "the energy of Al(C2H5)I2(g) → Al(C2H5)I2*, in eV", "methods_and_checks": ["Plane-wave PAW DFT. rev-vdW-DF2 made the structures and vibrations, from starts that learned potentials proposed, and r²SCAN+rVV10, optB88-vdW and RPBE are single points on those structures. optB88-vdW is close kin to rev-vdW-DF2, so their agreement shows little, and RPBE has no dispersion, so it binds large fragments too weakly. A star marks what is adsorbed. Each fragment is alone in its cell on a clean face, where a film that grows is crowded and rough. Energies are electronic, with no zero-point energy unless they say so. Against 9 binding energies of H, O and small molecules on Ru, Rh and Ir, derived from measurements, the mean absolute error was 0.33 eV (29% of the mean size) in rev-vdW-DF2, 0.49 (43%) in r²SCAN+rVV10, 0.33 (29%) in optB88-vdW and 0.29 (25%) in RPBE. In rev-vdW-DF2, all of them were too strong. RPBE's error is mostly that of NH₃ and two alkanes, which it binds too weakly or not at all. In rev-vdW-DF2, 7 differences between them of over 0.2 eV (0.61 on average) were 25% off, and 100% had the right sign. So rev-vdW-DF2 missed our pass mark (0.2 eV and 25%, with differences under 50% off and 85% right in sign). Trends between faces are barely tested. No measured case had a halogen, a precursor or a large ligand, or was on Mo or a compound. In all 26 whole reactions that were checked against tabulated enthalpies (of metal halides, carbonyls and RuO₄), all four methods put the way from the gaseous precursor to the film too far uphill, by a mean 1.6 to 1.9 eV a molecule (47% to 57% of the mean size). Their spread doesn't show this error, and how it's shared among the steps is unknown."], "members": [{"member": "Al₃Sc(111)", "note": "In DFT 2 of its 5 starts didn't stay whole, and the lowest of those became Al(C2H5)I* + I*, so this minimum may be a high and short-lived one, whose energy is no guide to how strongly the face binds it.", "rev-vdW-DF2": -2.36, "r²SCAN+rVV10": -2.41, "optB88-vdW": -2.39, "RPBE": -1.1}, {"member": "Al₃Ta(110)", "rev-vdW-DF2": -2.26, "r²SCAN+rVV10": -2.36, "optB88-vdW": -2.24, "RPBE": -1.11}, {"member": "Al₃Ti(110)", "rev-vdW-DF2": -2.07, "r²SCAN+rVV10": -2.15, "optB88-vdW": -2.06, "RPBE": -0.96}, {"member": "D0₂₃-ZrAl₃(110)", "note": "In DFT 3 of its 5 starts didn't stay whole, and the lowest of those became Al(C2H5)I* + I*, so this minimum may be a high and short-lived one, whose energy is no guide to how strongly the face binds it.", "rev-vdW-DF2": -2.2, "r²SCAN+rVV10": -2.28, "optB88-vdW": -2.18, "RPBE": -1.11}, {"member": "γ-TiAl(110)", "note": "In DFT 4 of its 5 starts didn't stay whole, and the lowest of those became Al(C2H5)I* + I*, so this minimum may be a high and short-lived one, whose energy is no guide to how strongly the face binds it.", "rev-vdW-DF2": -1.97, "r²SCAN+rVV10": -2.09, "optB88-vdW": -1.97, "RPBE": -0.98}, {"member": "η₂-CuAl(001)", "rev-vdW-DF2": -2.33, "r²SCAN+rVV10": -2.43, "optB88-vdW": -2.42, "RPBE": -1.28}, {"member": "θ-CuAl₂(001)", "rev-vdW-DF2": -1.99, "r²SCAN+rVV10": -1.96, "optB88-vdW": -2.1, "RPBE": -1.08}, {"member": "θ-CuAl₂(101)", "note": "In DFT 2 of its 5 starts didn't stay whole, and the lowest of those became Al(C2H5)I* + I*, so this minimum may be a high and short-lived one, whose energy is no guide to how strongly the face binds it.", "rev-vdW-DF2": -1.84, "r²SCAN+rVV10": -2.08, "optB88-vdW": -1.87, "RPBE": -0.77}], "agreement": {"margin": 0.05, "all methods but RPBE": {"on_each_member's_sign": {"agree": 8, "disagree": 0}, "on_each_pair's_order": {"agree": 22, "disagree": 2, "too_close_to_tell": 4}}, "all methods": {"on_each_member's_sign": {"agree": 8, "disagree": 0}, "on_each_pair's_order": {"agree": 16, "disagree": 3, "too_close_to_tell": 9}}, "r²SCAN+rVV10 against rev-vdW-DF2": {"on_each_member's_sign": {"agree": 8, "disagree": 0}, "on_each_pair's_order": {"agree": 23, "disagree": 1, "too_close_to_tell": 4}, "mean_difference": -0.0925, "mean_absolute_difference_as_percent_of_the_mean_size": 4.7, "mean_absolute_difference_in_changes_between_members_as_percent_of_their_mean_size": 36.4}, "optB88-vdW against rev-vdW-DF2": {"on_each_member's_sign": {"agree": 8, "disagree": 0}, "on_each_pair's_order": {"agree": 25, "disagree": 0, "too_close_to_tell": 3}, "mean_difference": -0.0263, "mean_absolute_difference_as_percent_of_the_mean_size": 1.8, "mean_absolute_difference_in_changes_between_members_as_percent_of_their_mean_size": 25.2}, "RPBE against rev-vdW-DF2": {"on_each_member's_sign": {"agree": 8, "disagree": 0}, "on_each_pair's_order": {"agree": 18, "disagree": 1, "too_close_to_tell": 9}, "mean_difference": 1.08, "mean_absolute_difference_as_percent_of_the_mean_size": 50.7, "mean_absolute_difference_in_changes_between_members_as_percent_of_their_mean_size": 54.1}}}]}